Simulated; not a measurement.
{"formula": "SmMo6S8", "space_group": "R-3", "property": "surface energy and work function", "of": {"face": "(1 1 -2 0)", "termination": "half a plane of S, with half a plane of S at 1.13 Å and Mo at 1.33 Å beneath it as cut"}, "method": {"name": "r²SCAN on a slab", "program": "our DFT code", "known_error": "In our r²SCAN tests, work functions were 0.2 eV too low on average and up to 0.7 (37 faces of 16 crystals), and five elements' mean surface energies within 21% of measurement; compounds' are untested."}, "notes": ["The surface stress is rough: in our test on one face of a metal, it went from 0.8 to 1.9 N/m with the mesh and the thickness.", "The cut isn't flat, but goes round some atoms.", "The cut breaks 6.6 Mo–S (2.60 Å), 6.6 Sm–S (3.02 Å) and 3.3 Mo–Mo (3.24 Å) bonds per nm², for the two new faces together.", "The slab is bare and stoichiometric. A learned potential (PET-OMat) chose its cut and starting positions, from which r²SCAN relaxed it. A reconstruction may have been missed, and no other thickness was tried.", "The remaining notes are on the crystal's structure and ground state.", "Sm is calculated as trivalent, with its 4f electrons held in the core, so their moment and levels are left out. Its PAW file is pslibrary's, regenerated with an added f projector that was set by agreement with VASP."], "values": {"surface_energy_J_per_m2": 0.59, "work_function_eV": 5.21, "tensile_surface_stress_averaged_over_directions_N_per_m": 1.1, "outer_atoms_move_out_from_slab_middle_A": {"S": 0.08}}, "structure": {"cell": {"a": 9.147, "c": 11.426}, "sites": [["Sm", "3a", 0, 0, 0], ["Mo", "18f", 0.0168, 0.1749, 0.4033], ["S", "6c", 0, 0, 0.2412], ["S", "18f", 0.0001, 0.6232, 0.7492]], "relaxed_in": "r²SCAN", "starting_structure": "a calculated one from the Materials Project", "slab": {"atoms": 45, "thickness_A": 13.7, "surface_cell": {"a": 6.51, "b": 9.27, "gamma": 88.9}}}, "ground_state": {"method": "r²SCAN", "program": "our DFT code", "energy_above_hull_meV_per_atom": 0, "magnetic_order_without_4f_moments": "none"}, "notes_on_the_results": {"notes": ["The remaining notes are on the crystal's structure and ground state.", "The ground state's Fermi level lies about 0.2 eV below a gap of about 1.0 eV, with 1 hole between them for every 15 atoms."]}, "run_times": {"this_property": ["The learned potential PET-OMat, first guess at the structure, which DFT may not use (15 atoms): 15 s on 4 vCPUs (Intel Xeon).", "The learned potential PET-OMat, screening and relaxations of candidate slabs, 3 runs (at most 112 atoms): from 66 s (1 face) to 4.7 min (15 faces) on 16 vCPUs (AMD EPYC), summing to 6.9 min.", "Our DFT code, r²SCAN relaxation in a fixed cell, 3 runs (cell with vacuum): from 5 s (45 atoms, 24 k-points, 6 steps) to 9 s (60 atoms, 16 k-points, 13 steps) on one H100 GPU, summing to 19 s.", "Our DFT code, r²SCAN single point, 2 runs (cell with vacuum): 47 s (45 atoms, 54 k-points) and 1.8 min (60 atoms, 36 k-points) on 16 vCPUs (AMD EPYC).", "Our DFT code, r²SCAN single point, 4 runs: from 4 s (15 atoms, 756 k-points) to 5 s (30 atoms, 360 k-points) on one H100 GPU, summing to 18 s.", "Together these used 2.5 vCPU-hours and 37 s of an H100.", "These runs were for 3 cuts of its faces together."]}}